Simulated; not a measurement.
{"formula": "CsYIn2Br6", "space_group": "R3", "property": "refractive index and optical absorption", "method": {"name": "r²SCAN+rVV10 by independent particles, moved to HSE06's gap, without excitons, local fields, phonons or spin–orbit coupling", "program": "dft", "known_error": "In our tests on 54 crystals with direct gaps over 1.2 eV, it missed the refractive index measured below the gap by 3% on average, while Abbe numbers were about a quarter too high, and absorption near the edge was often only half the measured."}, "notes": ["The onsets share the error of HSE06's gap. In our tests on 31 oxides and halides of Zn, Cd, Ga, In, Ge, Sn or Sb, HSE06's gap was nearly always narrower than the measured one, by 0.55 eV on average.", "Coordinates of k are in the reciprocal axes of the conventional cell.", "The remaining notes are on the crystal's structure and ground state.", "The gap of a halide in r²SCAN+rVV10 is typically 25 to 35% too narrow, by our tests."], "caution": "Some of these results are doubtful; see the notes after them.", "structure": {"cell": {"a": 8.333, "c": 18.937}, "sites": [["Cs", "3a", 0, 0, 0], ["Y", "3a", 0, 0, 0.4621], ["In", "3a", 0, 0, 0.2437], ["In", "3a", 0, 0, 0.7707], ["Br", "9b", 0.0475, 0.3047, 0.539], ["Br", "9b", 0.0419, 0.7654, 0.3648]], "relaxed_in": "r²SCAN+rVV10", "starting_structure": "a calculated one from the Alexandria database"}, "values": {"refractive_index_at_long_wavelengths": 1.97, "electronic_permittivity": 3.87, "refractive_index_at_589_nm": 2.06, "refractive_index_at_589_nm_by_polarisation": {"across c": 2.07, "along c": 2.03}, "birefringence_at_long_wavelengths": 0.03, "birefringence_at_589_nm": 0.037, "abbe_number": 15, "onset_of_direct_absorption_at_1_per_μm_eV": 4.07, "onset_above_band_gap_eV": 0.25, "onset_of_direct_absorption_at_10_per_μm_eV": 4.07, "direct_absorption_at_589_nm_per_μm": 0, "efficiency_of_an_ideal_solar_cell_0.5_μm_thick_by_direct_absorption_percent": 0.0}, "ground_state": {"method": "r²SCAN+rVV10", "program": "dft", "energy_above_hull_meV_per_atom": 72, "magnetic_order": "none"}, "notes_on_the_results": {"notes": ["Every transition is moved up by 0.51 eV, which makes the least direct gap 4.07 eV, as in HSE06. The band gap in HSE06 is 3.82 eV, and without phonons nothing is absorbed between the two.", "The transition across r²SCAN+rVV10's least direct gap, at a point near k = (0.49, −0.28, 1.02), is allowed: its Kane energy 2|p|²/m is 1.45 eV, as a mean over polarisations (2.0 across c and 0.31 along c).", "Up to 11 eV, the mean ε₂, smoothed by 0.1 eV, has peaks of 5.1 at 4.4 eV, 5.7 at 5.9 eV and 3.4 at 8.8 eV.", "Spin–orbit coupling, which is left out, narrows the band gap by 0.07 eV, and may move the onsets by as much.", "The remaining notes are on the crystal's structure and ground state.", "The crystal's relaxation moved far from the starting structure."]}, "run_times": {"this_property": ["HSE06 single point with band energies (10 atoms, 16 k-points, bands at 4 k-points): 29 s on 16 vCPUs (Intel Xeon).", "r²SCAN+rVV10 single point with independent-particle optics (10 atoms, 50 k-points, 114 bands, k·p interpolation between the k-points): 65 s on 4 vCPUs (Intel Xeon).", "r²SCAN+rVV10 single point with independent-particle optics (10 atoms, 50 k-points, 1 k-point for the optics, 35 empty bands): 66 s on 4 vCPUs (Intel Xeon).", "Together these used 16 vCPU-minutes."]}}